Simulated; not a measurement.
{"formula": "Sr5C4S", "space_group": "Cm", "property": "orbital make-up of the electronic states", "method": {"name": "r²SCAN, with Löwdin's projections of the states", "program": "our DFT code", "known_error": "In our tests on 61 crystals, our DFT code and VASP agreed within 0.05 eV on a centre and 1 point on a share nine times in ten, but another choice of orbitals often changes a share by 10 to 60% of itself, and typically moves a centre by 0.1 eV, or by 0.3 for an early metal's d and 0.7 for a metal's p."}, "notes": ["Our DFT code projects the states on free atoms' orbitals, made orthogonal by Löwdin's method, and our own script averages over energy, so counts and shares are approximate.", "A shell's centre is the mean energy of the middle 80% of its filled states, over all its element's atoms, and its marks are the means around their 10% and 90% points. Its count includes its share of the bonds, so a formally empty shell has one too.", "Energies are from the Fermi level, and states are counted down to −17 eV. A shell may have gaps between its marks, so its centre is a mean and needn't be a level. Weight in a distant band can pull a mark far out, and the centre too.", "Densities of states are of both spins, and are converged to about 5%, except beside narrow peaks and in dips. Those at the Fermi level are averaged over about 0.1 eV, so beside a steep edge they take in its tail.", "The rest of the states lies in shells that aren't named, such as most elements' outer s, or in no orbital, as between the atoms. Most metals' empty p shells aren't projected on, so their neighbours' counts and shares take in part of that weight.", "The empty d shell of Sr is projected on for the shares, and not for the counts.", "The d shell of Sr is wide enough to take in part of the neighbours' states, so its weight at the Fermi level can be too high.", "The remaining notes are on the crystal's structure and ground state.", "r²SCAN can give a metal moments that are too large, or that the real one lacks, and can choose the wrong order."], "values": {"filled_shells": {"C 2p": {"electrons_per_atom": 3.4, "centre_eV": null, "lower_mark_eV": null, "upper_mark_eV": -2.9}, "S 3p": {"electrons_per_atom": 5.4, "centre_eV": -3.95, "lower_mark_eV": -4.6, "upper_mark_eV": -3.5}}, "states_at_the_fermi_level_per_eV_per_atom": 0.4, "mean_states_per_eV_per_atom_in_ranges_from_the_fermi_level": {"−1.5 to 0 eV": 0.27, "−0.3 to 0 eV": 0.3, "0 to 0.3 eV": 0.52, "0 to 1.5 eV": 0.53}, "shares_at_the_fermi_level_percent": {"Sr 4d": 65, "C 2p": 26, "S 3p": 1, "the rest": 7}, "states_at_the_fermi_level_per_eV_per_atom_of_its_element": {"Sr 4d": 0.53, "C 2p": 0.26, "S 3p": 0.035}}, "structure": {"cell": {"a": 13.492, "b": 5.764, "c": 9.52, "beta": 131.13}, "sites": [["Sr", "2a", 0, 0, 0], ["Sr", "2a", 0.1827, 0, 0.6134], ["Sr", "2a", 0.3758, 0, 0.2032], ["Sr", "2a", 0.5669, 0, 0.7649], ["Sr", "2a", 0.767, 0, 0.4044], ["C", "2a", 0.0198, 0, 0.7077], ["C", "2a", 0.1348, 0, 0.8668], ["C", "2a", 0.6259, 0, 0.5327], ["C", "2a", 0.7437, 0, 0.6881], ["S", "2a", 0.2744, 0, 0.4]], "relaxed_in": "r²SCAN", "starting_structure": "a calculated one from the Open Quantum Materials Database"}, "ground_state": {"method": "r²SCAN", "program": "our DFT code", "energy_above_hull_meV_per_atom": 84, "magnetic_order": "antiferromagnetic"}, "notes_on_the_results": {"notes": ["Part of C 2p lies far down, among the s bands, which pull its lower mark down to −9.2 eV, and can pull its centre too, which comes out at −4.73 eV, so neither is given as a value.", "Within 1.5 eV of the Fermi level the density of states, per eV and atom and averaged over about 0.1 eV, is highest (0.66) at +1.00 eV. Unaveraged, it is under 0.002, as in a gap or a very light band, from about −3.17 to −1.22 eV."]}, "run_times": {"this_property": ["Our DFT code, r²SCAN single point with density of states, 2 runs (20 atoms, 96 k-points, 588-point k-mesh for the density of states, spin-polarised): 10 to 26 min each on 16 vCPUs.", "Of these, the runs added for the analysis of the shells (methods run: r²SCAN) used 6.8 vCPU-hours.", "Of these, the runs added for the analysis of the Fermi level (methods run: r²SCAN) used 2.7 vCPU-hours.", "A calculation may also rest on runs that weren't added for it."]}}